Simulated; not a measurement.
{"formula": "NaAlGe", "space_group": "P4/nmm", "property": "relaxed structure and ground state", "method": {"name": "rVV10", "program": "VASP 6.6.1", "in_general": "The crystal is relaxed with density functional theory in VASP, a plane-wave PAW code, using rVV10, a nonlocal van der Waals functional, with spin. DFT starts from a learned potential's guess (PET-MAD or PET-OMat) where that lies near the starting structure, and from the starting structure too where the guess goes far. A few collinear magnetic orders are tried wherever a moment survives, and the relaxation keeps the starting symmetry unless such an order lowers it. All this is at 0 K, for perfectly ordered crystals, without zero-point energy, spin–orbit coupling or a Hubbard U. VASP gives the energies, forces and stresses, and our own optimiser moves the atoms and the cell, with the stress corrected for the finite cutoff."}, "values": {"volume_Å3_per_atom": 21.79, "density_g_per_cm3": 3.11, "formation_energy_eV_per_atom": -0.199, "band_gap_eV": 0.0, "magnetic_order": "none"}, "structure": {"origin_choice": 2, "cell": {"a": 4.2, "c": 7.409}, "sites": [["Na", "2c", 0.25, 0.25, 0.3622], ["Al", "2a", 0.75, 0.25, 0], ["Ge", "2c", 0.25, 0.25, 0.7815]], "relaxed_in": "rVV10", "starting_structure": "a measured one from the Crystallography Open Database", "before_relaxation": {"space_group": "P4/nmm", "origin_choice": 2, "cell": {"a": 4.164, "c": 7.427}, "sites": [["Na", "2c", 0.25, 0.25, 0.382], ["Al", "2a", 0.75, 0.25, 0], ["Ge", "2c", 0.25, 0.25, 0.783]]}}, "measured": ["Measured at an unlisted temperature: a = 4.164 Å and c = 7.427 Å (Zeitschrift für Naturforschung B 34, 352, 1979; COD 7221266). The relaxed volume is 1.5% larger. In the measured cell, the relaxed fractional coordinates put every atom within 0.15 Å of its measured place. One Na atom's 4 nearest Na in the measured crystal lie at a mean of 3.43 Å, and in the relaxed one the same atoms lie at a mean of 3.60 Å. One Na atom's 4 nearest Al in the measured crystal lie at a mean of 3.52 Å, and in the relaxed one the same atoms lie at a mean of 3.41 Å. Either the calculation or the measurement may be at fault, since published coordinates are often much less sure than the cell."], "notes_on_the_results": {"notes": ["Relaxed NaAlGe: space group P4/nmm, 6 atoms in the primitive cell, 21.79 Å³ per atom, 3.11 g/cm³", "Neighbours: Na has 5 Ge (1 at 3.11 and 4 at 3.16 Å), 4 Al at 3.41 Å and 4 Na at 3.60 Å. Al has 4 Ge at 2.65 Å, 4 Al at 2.97 Å and 4 Na at 3.41 Å. Ge has 4 Al at 2.65 Å and 5 Na (1 at 3.11 and 4 at 3.16 Å).", "DFT ends in this structure both from the starting structure and from a learned potential's guess.", "Formation energy: −0.199 eV per atom, from bcc Na (space group Im-3m), fcc Al (space group Fm-3m) and Ge (space group Fd-3m).", "Magnetism: no moments survive from a start with parallel spins.", "Band gap (rVV10): none, as the valence and conduction bands overlap, by at least 0.34 eV. The density of states at the Fermi level, averaged over about 0.1 eV, is 0.18 per eV per atom."]}, "run_times": {"this_calculation": ["VASP, rVV10 single point, 3 runs (6 atoms): from 17 s to 52 s (both of those: 36 k-points, spin-polarised, light settings) on 16 vCPUs, summing to 1.8 min.", "The learned potential PET-OMat, finite-difference Hessian to precondition DFT's relaxation, 3 runs (6 atoms): 8 to 10 s each on 4 vCPUs (Intel Xeon), summing to 26 s.", "VASP, rVV10 relaxation, 3 runs (6 atoms): from 42 s (75 k-points, 4 steps) to 1.7 min (384 k-points, 3 steps) on 16 vCPUs (AMD EPYC), summing to 3.2 min.", "VASP, rVV10 single point with band energies (6 atoms, 384 k-points, bands at 477 k-points): 2.2 min on 16 vCPUs (AMD EPYC).", "Together these used 1.9 vCPU-hours."]}}